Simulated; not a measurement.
{"formula": "Ca2YIrO6", "space_group": "P2_1/c", "property": "surface energy and work function", "of": {"face": "(0 1 0)", "termination": "O, with O at 0.56 Å beneath it as cut"}, "method": {"name": "r²SCAN on a slab", "program": "dft", "known_error": "In our r²SCAN tests on four faces of Fe and Ni, work functions were 0.25 to 1.0 eV too low, and Fe's mean surface energy matched measurement; other magnets' are untested."}, "notes": ["The slab was started in the crystal's magnetic order, and no other was tried at the face.", "The surface stress is rough: in our test on one face of a metal, it went from 0.8 to 1.9 N/m with the mesh and the thickness.", "The moments are sizes, for each element's outermost atoms, however deep those lie. Each is within a sphere whose radius is about 0.4 of its atom's shortest bond, so a change in that bond at the face changes the value by that alone.", "The cut isn't flat, but goes round some atoms.", "The cut breaks 18.1 Ca–O (2.37 to 2.85 Å) and 9.0 Y–O (2.21 to 2.23 Å) bonds per nm², for the two new faces together.", "The slab is bare and stoichiometric. A learned potential (PET-OMat) chose its cut and starting positions, from which r²SCAN relaxed it. A reconstruction may have been missed, and no other thickness was tried.", "The values leave out spin–orbit coupling.", "The remaining notes are on the crystal's structure and ground state.", "Without a U, r²SCAN can turn an insulating oxide or halide with moments into a metal.", "The magnetic orders were compared without spin–orbit coupling, which is strong on Ir, and can change which is lowest.", "r²SCAN can give a metal moments that are too large, or that the real one lacks, and can choose the wrong order."], "caution": "The crystal's structure or ground state is in some doubt; see the notes after the results.", "values": {"surface_energy_J_per_m2": 1.46, "work_function_eV": 4.51, "tensile_surface_stress_averaged_over_directions_N_per_m": -0.4, "outer_atoms_move_out_from_slab_middle_A": {"O": -0.25}, "moment_within_spheres_of_topmost_atoms_μB": {"Ir": 0.88}, "their_moment_within_spheres_in_the_crystal_μB": {"Ir": 0.86}}, "structure": {"cell": {"a": 5.552, "b": 5.776, "c": 9.64, "beta": 124.23}, "sites": [["Ca", "4e", 0.2688, 0.0582, 0.7504], ["Y", "2a", 0, 0, 0], ["Ir", "2d", 0.5, 0, 0.5], ["O", "4e", 0.1583, 0.0423, 0.2684], ["O", "4e", 0.2686, 0.6869, 0.0542], ["O", "4e", 0.3811, 0.2161, 0.0617]], "relaxed_in": "r²SCAN", "starting_structure": "a calculated one from the Alexandria database", "slab": {"atoms": 40, "thickness_A": 11.6, "surface_cell": {"a": 5.55, "b": 7.97, "gamma": 90.9}}}, "ground_state": {"method": "r²SCAN", "program": "dft", "energy_above_hull_meV_per_atom": 43, "magnetic_order": "ferromagnetic"}, "notes_on_the_results": {"notes": ["Another cut of this face gives 1.38 J/m².", "The remaining notes are on the crystal's structure and ground state.", "Spin–orbit coupling takes the ground state's density of states at the Fermi level from 0.28 to 0.21 per eV per atom.", "By the formula's charges, its Ir has four 5d electrons, and in an octahedron spin–orbit coupling usually leaves such an ion with no moment (J = 0). So the real crystal may well have no moments on Ir, and no order of them. In our tests K₂OsBr₆ and Ba₂YIrO₆ kept their moments even with the coupling, though both are really non-magnetic (Warzanowski et al., doi:10.1103/PhysRevB.108.125120, 2023; and Hammerath et al., arXiv:1707.06027, 2017)."]}, "run_times": {"this_property": ["The learned potential PET-OMat, first guess at the structure, which DFT may not use (20 atoms): 10 s on 4 vCPUs (AMD EPYC).", "The learned potential PET-OMat, screening and relaxations of candidate slabs, 3 runs (at most 96 atoms): from 98 s (1 face) to 11 min (14 faces) on 16 vCPUs (AMD EPYC), summing to 14 min.", "r²SCAN relaxation in a fixed cell, 4 runs (40 atoms, spin-polarised, cell with vacuum): from 90 s (35 k-points, 6 steps) to 7.7 min (49 k-points, 7 steps) on 16 vCPUs, summing to 17 min.", "r²SCAN single point, 7 runs (spin-polarised): from 39 s (20 atoms, 840 k-points) to 8.0 min (40 atoms, 100 k-points, cell with vacuum) on 16 vCPUs, summing to 19 min.", "r²SCAN single point with band energies (40 atoms, 70 k-points, bands at 29 k-points, spin-polarised, cell with vacuum): 2.5 min on 16 vCPUs (AMD EPYC).", "Together these used 14 vCPU-hours.", "These runs were for 4 cuts of its faces together."]}}